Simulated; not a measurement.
{"reaction": "MgF → Mg + F", "what": "Loss of F from magnesium monofluoride as a radical, in the gas", "about": "Each species is calculated as one uncharged molecule in vacuum, in its lowest form found, whatever its form in a real solid, liquid or vapour. Molecules are chosen to fill series, and some have never been made.", "series": ["Loss of F from MF as a radical, in the gas", "Loss of X from MgX as a radical, in the gas"], "method": {"program": "Our DFT code, in Gaussian basis sets, with all electrons and scalar relativity (X2C).", "structures": "Shapes, conformers and spins were searched with the learned potential OrbMol-v2. The lowest few of each spin were then relaxed in PBE0-D3(BJ), which also gave the harmonic vibrations. That used x2c-TZVPPall on C and H, and the energies' basis on other atoms.", "energies": "Single points on those structures, each with a search for lower electronic states, in x2c-TZVPPall (quadruple zeta from K on) with added diffuse functions, and with no counterpoise correction. Open shells are unrestricted, and so is a singlet where that lowers it. Each species has the spin that is lowest in ωB97M-V, which is the main method. ωB97M(2) is a double hybrid.", "CCSD(T)": "On restricted Hartree–Fock orbitals, in x2c-TZVPPall, plus MP2's change on going to x2c-QZVPPall with added diffuse functions. Hf to Hg instead have cc-pwCVTZ-PP and cc-pwCVQZ-PP, with core potentials. The valence is correlated, with any shells just under it, and the rest is frozen. It isn't extrapolated to a complete basis.", "ωB97M-V in PySCF": "A repeat in a second code, PySCF, on the same structures, in def2-TZVPPD, which has core potentials beyond Kr and otherwise no relativity.", "thermal_terms": "An ideal gas at 1 bar, of rigid rotors with PBE0-D3(BJ)'s unscaled harmonic vibrations. The entropy of modes under about 100 cm⁻¹ is damped by Grimme's formula. Only one conformer counts, so entropies and free energies of floppy molecules are rough. All the methods share these terms, and the spin–orbit shift.", "charges_and_bond_orders": "Intrinsic charges and spin populations come from our DFT code's own form of intrinsic atomic orbitals, and bond orders are Wiberg–Mayer indices in similar orbitals.", "spin_orbit_coupling": "Only degenerate radicals' first-order lowering is counted, from their PBE0 orbitals, or for a free atom from our DFT code's built-in PBE atom."}, "check_against_measurements": "This reaction counts as unchecked, as the check had too few cases like it. On 36 measured main-group bond enthalpies (nearly all to H, halogens or alkyls, and none of them to Ga or In), ωB97M-V is off by a mean of 10 kJ/mol (3.1%), and passes the marks that were set beforehand.", "check_of_the_search": "Of 139 random reactions that were searched again, with 2.5 times the effort and other random starts, 0 of 263 species and 2 of 32 saddles came out over 4 kJ/mol lower. The largest fall in a barrier was 41 kJ/mol (13%). The reaction enthalpies moved by a mean of 0.1 kJ/mol (0.04%). That leaves out 1 whose repeat hadn't ended.", "products_less_reactants": {"enthalpy_at_298_K_kJ_per_mol": {"ωB97M-V": 414.6, "PBE0-D3(BJ)": 429.4, "r²SCAN-D4": 458.3, "ωB97M(2)": 428.8, "CCSD(T)": 430.2, "ωB97M-V in PySCF": 414.8}, "agreement": "The 6 values agree on its sign. They span 44 kJ/mol, or 11% of ωB97M-V's.", "its_parts_kJ_per_mol": {"ωB97M-V electronic energy": 416.6, "spin–orbit shift": -1.7, "PBE0-D3(BJ) zero-point energy": -4.2, "heating to 298 K": 3.7}, "PBE0-D3(BJ)_entropy_at_298_K_J_per_mol_K": 86, "ωB97M-V_Gibbs_energy_at_1_bar_kJ_per_mol": {"298 K": 389, "500 K": 371, "700 K": 352}, "D3(BJ)_dispersion's_part_of_PBE0's_value_kJ_per_mol": 1.1}, "the_broken_bond_in_PBE0-D3(BJ)": {"ligand": "F", "distances_Å": {"Mg–F": 1.766}, "bond_order": 0.2, "relaxed_force_constant_N_per_m": 303, "ligand's_intrinsic_charge_e": -0.94, "ligand's_Bader_charge_e": -0.92, "electronic_energy_to_part_the_unrelaxed_fragments_kJ_per_mol": 430, "their_relaxation_afterwards_kJ_per_mol": {"the rest": 0, "the ligand": 0}}, "ceilings_on_the_rate": {"method": "A rough ceiling, as no path was searched: the equilibrium constant, times the rate at which the two products would rejoin if every collision of hard spheres 5 Å across did so, and at most kT/h. A barrier to rejoining, a change of spin or the need to line up makes the real rate lower, perhaps by powers of ten. It's the forward rate alone, in the high-pressure limit, so a small molecule at a reactor's pressure can be far slower, and a surface far faster. The rates aren't checked against measurements, and an error of 10 kJ/mol changes one 8-fold at 300 °C. The methods share their entropies, whose error can be tenfold too, and isn't in the spread.", "200 °C": {"log10_of_the_rate_per_s": {"ωB97M-V": -31.2, "PBE0-D3(BJ)": -32.8, "r²SCAN-D4": -36.0, "ωB97M(2)": -32.7, "CCSD(T)": -32.9}, "spread_across_methods_in_powers_of_ten": 4.8, "in_ωB97M-V": {"set_by": "the products' parting", "ΔH_kJ_per_mol": 416, "log10_of_the_prefactor_of_exp(−ΔH/RT)_per_s": 14.8}}, "300 °C": {"log10_of_the_rate_per_s": {"ωB97M-V": -23.2, "PBE0-D3(BJ)": -24.5, "r²SCAN-D4": -27.2, "ωB97M(2)": -24.5, "CCSD(T)": -24.6}, "spread_across_methods_in_powers_of_ten": 4.0, "in_ωB97M-V": {"set_by": "the products' parting", "ΔH_kJ_per_mol": 417, "log10_of_the_prefactor_of_exp(−ΔH/RT)_per_s": 14.8}}, "400 °C": {"log10_of_the_rate_per_s": {"ωB97M-V": -17.6, "PBE0-D3(BJ)": -18.7, "r²SCAN-D4": -21.0, "ωB97M(2)": -18.7, "CCSD(T)": -18.8}, "spread_across_methods_in_powers_of_ten": 3.4, "in_ωB97M-V": {"set_by": "the products' parting", "ΔH_kJ_per_mol": 418, "log10_of_the_prefactor_of_exp(−ΔH/RT)_per_s": 14.9}}}, "species": [{"species": "MgF", "name": "magnesium monofluoride", "formula": "FMg", "spin": "doublet", "⟨S²⟩_in_ωB97M-V": 0.751, "starts_relaxed": {"by the learned potential": 8, "by DFT, until clearly higher": 1}, "in_PBE0-D3(BJ)": {"bonds_to_the_centre": [{"ligand": "F", "count": 1, "distances_Å": {"Mg–F": 1.766}, "bond_order": 0.2, "relaxed_force_constant_N_per_m": 303, "ligand's_intrinsic_charge_e": -0.94}], "centre's_charge_e": {"intrinsic": 0.94, "Bader": 0.92}, "centre's_intrinsic_spin_population": 0.94, "dipole_moment_D": 3.24, "highest_filled_level_eV": -5.75, "orbital_gap_eV": 3.11, "zero_point_energy_kJ_per_mol": 4.2, "entropy_at_298_K_J_per_mol_K": 221, "strongest_harmonic_infrared_bands_[cm⁻¹,km/mol]": [[695, 83]], "atoms_Å": "Mg 0.000 0.000 0.000; F 0.179 0.710 1.607"}}, {"species": "Mg", "name": "magnesium atom", "formula": "Mg", "spin": "singlet", "spins_tried": ["singlet", "triplet"], "in_PBE0-D3(BJ)": {"dipole_moment_D": 0.0, "highest_filled_level_eV": -5.42, "orbital_gap_eV": 4.61, "zero_point_energy_kJ_per_mol": 0.0, "entropy_at_298_K_J_per_mol_K": 149, "atoms_Å": "Mg 0.000 0.000 0.000"}}, {"species": "F", "name": "fluorine atom", "formula": "F", "smiles": "[F]", "spin": "doublet", "⟨S²⟩_in_ωB97M-V": 0.752}], "run_times": ["search over shapes, conformers and spins, with the learned potential OrbMol-v2 (2 atoms): 7 s on 4 vCPUs (AMD EPYC).", "PBE0-D3(BJ) relaxations and vibrations, in our DFT code, 3 runs (1 to 2 atoms): 4 to 12 s each on 4 vCPUs (AMD EPYC).", "single points in four functionals, with PBE0's charges and bond orders, in our DFT code, 3 runs (1 to 2 atoms): 3 to 18 s each on 4 vCPUs (AMD EPYC).", "CCSD(T) in a triple-zeta basis, and MP2 in a quadruple-zeta one, in our DFT code, 3 runs (1 to 2 atoms): 4 to 7 s each on 4 vCPUs (AMD EPYC).", "PBE0-D3(BJ) single points of the two unrelaxed fragments, in our DFT code (1 atoms): 6 s on 4 vCPUs (AMD EPYC)."]}